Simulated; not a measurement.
{"formula": "Ho2MgSe4", "space_group": "Fd-3m", "property": "lattice thermal conductivity", "of": {"temperature_K": 600}, "method": {"name": "the phonons' Boltzmann equation with three-phonon, four-phonon and isotope scattering, and wave-like tunnelling between branches, on forces from r²SCAN+rVV10", "program": "Our DFT code, phono3py 4.13 and FourPhonon 1.3, with our own scripts for the force constants", "known_error": "In our test of r²SCAN near 300 K on 44 crystals that are bonded in three dimensions, it lay typically 13% above single crystals' measured values and 50% above polycrystals', and one in ten was off by a factor of 2."}, "notes": ["The crystal is taken as perfectly ordered, and any mixing of its elements on one kind of site, as in a solid solution, would usually lower the conductivity, and greatly if their masses differ widely.", "The conductivity is a mean over directions, for the perfect lattice as it is at 0 K, whether or not that survives to this temperature.", "The force constants were fitted to the forces in 44 randomly displaced supercells, with Born charges found by perturbation theory in our DFT code with r²SCAN.", "The strongest bonds set the cubic forces' share, which says little of a loosely held atom.", "The carriers' medians are weighted by the heat that each mode carries, and that of the free path needn't be the product of the other two. These medians follow whichever modes still carry the heat, so more scattering can raise them.", "Branches are counted from the lowest at each wavevector.", "The phonons' mesh has 729 wavevectors, and a listed mode's share of the heat is that of all its equivalent wavevectors together. The modes nearest Γ also stand for the longer waves that the mesh misses, so their shares, and those of the lowest frequencies, depend on the mesh. The four-phonon rates are sampled at random, so the lifetime and share of a mode that is scattered mostly that way can be far off.", "Tunnelling between branches is in the conductivity, and is left out of the shares of the heat and of the medians.", "The 4f levels of Ho, which scatter phonons and hold heat in a real crystal, are left out.", "Wavevectors q are in the reciprocal axes of the conventional cell.", "Our tests of these vibrations against measurement had no crystal with a partly filled 4f shell in the core.", "The remaining notes are on the crystal's structure and ground state.", "Ho is calculated as trivalent, with its 4f electrons held in the core, so their moment and levels are left out. Its PAW file is pslibrary's, regenerated with an added f projector that was set by agreement with VASP.", "The gap in r²SCAN+rVV10 is typically 20 to 30% too narrow, by our tests."], "caution": "The crystal's structure or ground state is in some doubt; see the notes after the results.", "values": {"conductivity_W_per_m_K": 2.4, "isotopically_pure_conductivity_W_per_m_K": 2.4, "conductivity_in_100_nm_grains_W_per_m_K": 1.5, "frequency_below_which_heat_is_carried_in_100_nm_grains_cm-1": {"50%": 39, "90%": 105}, "percent_of_heat_by_the_lowest_three_branches_in_100_nm_grains": 57, "lattice_thermal_diffusivity_mm2_per_s": 1.6, "isochoric_heat_capacity_MJ_per_m3_K": 1.5, "heat_carriers": {"median_free_path_nm": 49, "median_speed_km_per_s": 1.8, "median_lifetime_ps": 20, "percent_of_heat_capacity_that_carries_half_the_heat": 0.69}, "frequency_below_which_heat_is_carried_cm-1": {"50%": 28, "90%": 77}, "percent_of_heat_by_frequency_cm-1": {"0 to 20": 21, "20 to 40": 45, "40 to 60": 16, "60 to 80": 8, "80 to 100": 2, "100 to 120": 3, "over 120": 5}, "percent_of_heat_by_branch": {"1": 21, "2": 28, "3": 22, "4": 2, "5": 1, "6": 9, "7 to 42": 17}, "modes_that_carry_the_most_heat": [{"branch": 3, "at": "q = (1/9, 1/9, 1/9)", "equivalent_wavevectors": 8, "frequency_cm-1": 23, "speed_km_per_s": 4.0, "lifetime_ps": 69, "percent_of_heat": 10.9}, {"branch": 3, "at": "q = (2/9, 0, 0)", "equivalent_wavevectors": 6, "frequency_cm-1": 23, "speed_km_per_s": 3.5, "lifetime_ps": 52, "percent_of_heat": 4.5}, {"branch": 2, "at": "q = (1/9, 1/9, 1/9)", "equivalent_wavevectors": 8, "frequency_cm-1": 10, "speed_km_per_s": 1.7, "lifetime_ps": 140, "percent_of_heat": 4.2}, {"branch": 1, "at": "q = (1/9, 1/9, 1/9)", "equivalent_wavevectors": 8, "frequency_cm-1": 10, "speed_km_per_s": 1.7, "lifetime_ps": 140, "percent_of_heat": 4.2}, {"branch": 1, "at": "q = (2/9, 0, 0)", "equivalent_wavevectors": 6, "frequency_cm-1": 14, "speed_km_per_s": 2.1, "lifetime_ps": 110, "percent_of_heat": 3.3}, {"branch": 2, "at": "q = (2/9, 0, 0)", "equivalent_wavevectors": 6, "frequency_cm-1": 14, "speed_km_per_s": 2.1, "lifetime_ps": 110, "percent_of_heat": 3.3}, {"branch": 1, "at": "q = (1/3, 1/9, 1/9)", "equivalent_wavevectors": 24, "frequency_cm-1": 20, "speed_km_per_s": 2.0, "lifetime_ps": 37, "percent_of_heat": 3.2}, {"branch": 2, "at": "q = (1/3, 1/9, 1/9)", "equivalent_wavevectors": 24, "frequency_cm-1": 21, "speed_km_per_s": 1.8, "lifetime_ps": 46, "percent_of_heat": 3.1}], "heat_capacity_weighted_anharmonic_linewidth_percent_of_frequency": 3.2, "that_linewidth_without_four_phonon_scattering_percent": 2.1, "cubic_forces_at_classical_thermal_displacements_percent_of_harmonic": 28, "four_phonon_percent_of_heat_carrying_phonons_scattering": 19, "tunnelling_percent_of_conductivity": 9}, "structure": {"origin_choice": 2, "cell": {"a": 11.526}, "sites": [["Ho", "16c", 0, 0, 0], ["Mg", "8b", 0.375, 0.375, 0.375], ["Se", "32e", 0.2455, 0.2455, 0.2455]], "relaxed_in": "r²SCAN+rVV10", "starting_structure": "a calculated one from the Materials Project"}, "ground_state": {"method": "r²SCAN+rVV10", "program": "our DFT code", "energy_above_hull_meV_per_atom": 6, "magnetic_order_without_4f_moments": "none"}, "notes_on_the_results": {"notes": ["The conductivity would be 25% higher without four-phonon scattering, and unchanged in the relaxation-time approximation.", "Our own correction for the longest sound waves, which phono3py's mesh samples poorly, gives 13% of the conductivity.", "The grains' walls are taken to scatter every phonon. The conductivity in grains includes 0.20 W/(m K) of tunnelling, which was calculated again with the walls' scattering added to the modes' widths.", "Tunnelling isn't calculated again for the mean values without four-phonon scattering and with one isotope of each element, but is held at 0.21 W/(m K).", "By the fitted force constants, the lowest optical mode at Γ is 41 cm⁻¹, with 67% of its kinetic energy on Ho and 33% on Se; and the lowest mode of the waves that double the cell, at L, is 32 cm⁻¹, moving the atoms mostly across the wavevector, with 55% of its kinetic energy on Ho and 44% on Se. Under 40 cm⁻¹ the fit can be off by tens of cm⁻¹, and can hide a weak instability. A mode can be low because its atoms are heavy, so these shares needn't show which atom is held most loosely.", "A separate calculation of its harmonic spectrum, by frozen waves, found no imaginary mode at its own wavevectors.", "The remaining notes are on the crystal's structure and ground state.", "Learned potentials relaxed some other structures of this formula and put them higher, and DFT didn't calculate them, so one may still be lower."]}, "run_times": {"this_property": ["Drawing of randomly displaced supercells: 1 s on 4 vCPUs (AMD EPYC).", "Our DFT code, r²SCAN+rVV10 single point, 48 runs: from 9 s (42 atoms, 4 k-points) to 68 s (70 atoms, 12 k-points) on 16 vCPUs (AMD EPYC), summing to 19 min.", "Our DFT code, r²SCAN DFPT permittivity and Born charges with their ground state (14 atoms, 4×4×4 k-mesh, 6×6×6 k-mesh for the field's response in a reduced basis): 3.5 min on 16 vCPUs (AMD EPYC).", "phono3py and FourPhonon, phonon Boltzmann transport with three-phonon scattering and randomly sampled four-phonon processes, after a fit of force constants to given forces (14 atoms, 729 three-phonon q-points): 1.7 min on 16 vCPUs (AMD EPYC).", "Together these used 6.5 vCPU-hours."]}}